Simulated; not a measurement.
{"formula": "Ca2YAu6", "space_group": "C2/m", "property": "orbital make-up of the electronic states", "method": {"name": "r²SCAN, with Löwdin's projections of the states", "program": "our DFT code", "known_error": "In our tests on 61 crystals, our DFT code and VASP agreed within 0.05 eV on a centre and 1 point on a share nine times in ten, but another choice of orbitals often changes a share by 10 to 60% of itself, and typically moves a centre by 0.1 eV, or by 0.3 for an early metal's d and 0.7 for a metal's p."}, "notes": ["Our DFT code projects the states on free atoms' orbitals, made orthogonal by Löwdin's method, and our own script averages over energy, so counts and shares are approximate.", "A shell's centre is the mean energy of the middle 80% of its filled states, over all its element's atoms, and its marks are the means around their 10% and 90% points. Its count includes its share of the bonds, so a formally empty shell has one too.", "Energies are from the Fermi level, and states are counted down to −12 eV, or −17 for Y 4d. A shell may have gaps between its marks, so its centre is a mean and needn't be a level. Weight in a distant band can pull a mark far out, and the centre too.", "Densities of states are of both spins, and are converged to about 5%, except beside narrow peaks and in dips. Those at the Fermi level are averaged over about 0.1 eV, so beside a steep edge they take in its tail.", "The empty d shell of Ca is projected on for the shares, and not for the counts.", "The d shells of Ca and Y are wide enough to take in part of the neighbours' states, so their weight in the filled states and at the Fermi level can be too high.", "These states are calculated without spin–orbit coupling, which would split Au 5d."], "caution": "Some of these results are doubtful; see the notes after them.", "structure": {"cell": {"a": 5.255, "b": 15.9, "c": 5.241, "beta": 119.3}, "sites": [["Ca", "4g", 0, 0.3336, 0], ["Y", "2c", 0, 0, 0.5], ["Au", "4i", 0.3419, 0, 0.1701], ["Au", "8j", 0.1679, 0.1649, 0.3395]], "relaxed_in": "r²SCAN", "starting_structure": "a calculated one from the Alexandria database"}, "values": {"filled_shells": {"Y 4d": {"electrons_per_atom": 2.3, "centre_eV": -3.07, "lower_mark_eV": -5.9, "upper_mark_eV": -0.4}, "Au 5d": {"electrons_per_atom": 9.8, "centre_eV": -4.6, "lower_mark_eV": -5.7, "upper_mark_eV": -3.4}}, "states_at_the_fermi_level_per_eV_per_atom": 0.37, "mean_states_per_eV_per_atom_in_ranges_from_the_fermi_level": {"−1.5 to 0 eV": 0.28, "−0.3 to 0 eV": 0.28, "0 to 0.3 eV": 0.46, "0 to 1.5 eV": 0.42}, "shares_at_the_fermi_level_percent": {"Ca 3d": 19, "Y 4d": 19, "Au 5d": 7, "the rest": 55}, "states_at_the_fermi_level_per_eV_per_atom_of_its_element": {"Ca 3d": 0.31, "Y 4d": 0.61, "Au 5d": 0.04}}, "ground_state": {"method": "r²SCAN", "program": "our DFT code", "energy_above_hull_meV_per_atom": 87, "magnetic_order": "none"}, "notes_on_the_results": {"notes": ["Within 1.5 eV of the Fermi level the density of states, per eV and atom and averaged over about 0.1 eV, is highest (0.49) at +0.15 eV. Within 1.5 eV of the Fermi level it is lowest (0.24) at −0.30 eV.", "The rest of the states lies in shells that aren't named, such as most elements' outer s, or in no orbital, as between the atoms. At the Fermi level it is so large that the named shells are a poor description. Most metals' empty p shells aren't projected on, so their neighbours' counts and shares take in part of that weight."]}, "run_times": {"this_property": ["Our DFT code, r²SCAN single point with density of states, 2 runs (9 atoms, 8×8×8 k-mesh, 15×15×15 k-mesh for the density of states): 69 to 72 s each on 16 vCPUs (AMD EPYC).", "Of these, the runs added for the analysis of the shells (methods run: r²SCAN) used 18 vCPU-minutes.", "Of these, the runs added for the analysis of the Fermi level (methods run: r²SCAN) used 19 vCPU-minutes.", "A calculation may also rest on runs that weren't added for it."]}}